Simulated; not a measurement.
{"formula": "HgCd2", "space_group": "I4/mmm", "property": "optical response and colour of a metal", "method": {"name": "r²SCAN", "program": "dft", "known_error": "In our tests on 21 metals, its reflectance near 633 nm missed the measured one by 4 percentage points in the median, but by 19 to 28 in copper, TiN and AuAl₂, and in an earlier test by 38 in VN."}, "notes": ["The spectrum is that of independent particles, without local fields or spin–orbit coupling. The free electrons' damping isn't calculated, but taken as 0.1 eV. The transitions between bands are smeared by 0.1 eV, and their lifetimes, which would smooth peaks and dips, are left out.", "A reflectance is a flat surface's at normal incidence, and the colour is that of its mirror reflection in daylight. They and ε are means over polarisations. The film is free-standing and has that mean ε, and the sunlight is AM1.5G. The sphere is far smaller than the wavelength, and a value for a range is a mean over photon energy. The dip is the lowest clear local minimum from 390 to 750 nm, and its place is only rough.", "The lowest plasmon is taken as the first energy at which ε₁ rises through zero with an ε₂ under 2, or under 5 if that zero is sharp. The strongest peak of energy loss can lie far higher."], "structure": {"cell": {"a": 3.984, "c": 8.624}, "sites": [["Hg", "2a", 0, 0, 0], ["Cd", "4e", 0, 0, 0.3338]], "relaxed_in": "r²SCAN", "starting_structure": "a calculated one from the Materials Project"}, "values": {"unscreened_plasma_energy_of_free_electrons_eV": 8.01, "least_unscreened_plasma_energy_over_polarisations_eV": 7.95, "polarisation_of_plasmon_and_onset": "none, as they are those of the mean ε", "lowest_plasmon_eV": 7.38, "interband_onset_eV": null, "reflectance_percent": {"450 nm": 84, "550 nm": 77, "633 nm": 76, "650 nm": 77}, "permittivity_at_633_nm": {"ε1": -25, "ε2": 22}, "dip_in_reflectance": {"wavelength_nm": 600, "reflectance_percent": 75}, "interband_ε2": {"0.5 eV": 39, "0.75 eV": 37, "1 eV": 24, "1.25 eV": 40, "1.5 eV": 38, "2 eV": 21, "3 eV": 5.9, "5 eV": 1.1}, "plasmonic_quality_−ε1/ε2_at_633_nm": 1.1, "colour_CIELAB": {"L*": 91, "a*": 0, "b*": -4, "C*": 5}, "sunlight_absorbed_by_an_opaque_piece_percent": 19, "daylight_through_a_10_nm_film_percent": 15, "width_of_hyperbolic_range_eV": 0.0, "absorption_of_a_small_sphere_in_water_um2_per_um3": {"400 to 700 nm": 7.3, "700 to 1350 nm": 2.6}, "mean_interband_ε2_from_800_to_2500_nm": 35}, "ground_state": {"method": "r²SCAN", "program": "dft", "energy_above_hull_meV_per_atom": 0, "magnetic_order": "none"}, "notes_on_the_results": {"notes": ["The free electrons' plasma energy is 8.01 eV (8.0 across c and 7.9 along c). With the transitions between bands, the lowest plasmon lies at 7.38 eV, where the mean ε₁ rises through zero and ε₂, with the free electrons' part, is 0.58. By axis, the lowest plasmons are: none under 8 eV across c and 7.28 eV along c.", "Up to 8 eV, the mean ε₂ of the transitions between bands has a local peak of 41 at 1.4 eV. It is already over 1 at 0.3 eV, the lowest energy that is looked at, so no onset is given. A clear window, in which it stays under 1 just above the plasmon, is looked for only where the plasmon lies under 5 eV.", "At 633 nm, by axis, ε is −15 + 19i across c and −44 + 29i along c. Depending on the polarisation, it reflects 71% across c and 86% along c, a contrast of 14 points by the unrounded values.", "The absorption of a small sphere of it in water has no strong, clear peak between 0.5 and 5 eV, but rises to 359 μm² per μm³ by 5 eV. The sphere's plasmon needs ε₁ near −3.5 and a small ε₂.", "From 7.28 eV to 8 eV, the highest that is looked at, ε₁ is negative for one polarisation and positive for another. But to count as hyperbolic it has to be larger in size than ε₂ in both, and no such range is 0.05 eV wide. Within that stretch it comes nearest at 7.32 eV, where ε is −0.18 + 0.57i across c and 0.10 + 0.34i along c."]}, "run_times": {"this_property": ["r²SCAN single point with independent-particle optics (3 atoms, 864 k-points, 20 empty bands): 2.4 min on 4 vCPUs (AMD EPYC)."]}}